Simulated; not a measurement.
{"formula": "CoPt3Bi8", "space_group": "P2/m", "property": "Bader charges", "method": {"name": "r²SCAN+rVV10, with Bader's analysis of the density", "program": "our DFT code", "known_error": "In our tests on over 100 crystals, our DFT code's and VASP's mean charges of an element differed by 0.01 e in the median, and by about 0.3 e at most, in perchlorates, where our DFT code's match a calculation with all the electrons."}, "notes": ["Sites are numbered by element in the order of the structure's list, and are given only where an element's atoms differ by 0.05 e or more.", "A Bader charge is not an oxidation state: in a salt it's usually smaller, and in an alloy it also counts how the atoms share the space.", "Our own script averages the atoms' charges, and gives any maximum of the density on a bond between two like atoms of a non-metal or metalloid to those atoms.", "Electrons between the atoms, as in an electride, count as an atom's unless the density has a maximum there.", "The values leave out spin–orbit coupling.", "The remaining notes are on the crystal's structure and ground state.", "r²SCAN puts the magnetic metals Cr, Fe and Co too low in energy beside many of their compounds, so one that has been made can seem unstable, most of all where that element is among its competing phases."], "structure": {"cell": {"a": 5.605, "b": 4.049, "c": 13.453, "beta": 90.16}, "sites": [["Co", "1a", 0, 0, 0], ["Pt", "1c", 0, 0, 0.5], ["Pt", "2n", 0.4996, 0.5, 0.7547], ["Bi", "2m", 0.2071, 0, 0.686], ["Bi", "2m", 0.2126, 0, 0.1698], ["Bi", "2n", 0.2691, 0.5, 0.9371], ["Bi", "2n", 0.2884, 0.5, 0.4294]], "relaxed_in": "r²SCAN+rVV10", "starting_structure": "a calculated one, made by putting other elements into a structure from the Materials Project or the Crystallography Open Database and relaxing it with the learned potential PET-OMat"}, "values": {"mean_charges_e": {"Co": -0.2, "Pt": -0.86, "Bi": 0.35}, "charges_of_unlike_sites_e": {"Bi1": 0.44, "Bi2": 0.32, "Bi3": 0.2, "Bi4": 0.43}, "mean_basin_volumes_Å3": {"Co": 14.7, "Pt": 24.0, "Bi": 27.3}}, "ground_state": {"method": "r²SCAN+rVV10", "program": "our DFT code", "energy_above_hull_meV_per_atom": 50, "magnetic_order": "none"}, "run_times": {"this_property": ["Our DFT code, r²SCAN+rVV10 single point with Bader charges (12 atoms, 280 k-points): 31 s on 16 vCPUs (AMD EPYC)."]}}